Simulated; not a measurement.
{"material": "amorphous SiO₂/largely crystalline HfO₂ with an oxide layer of 75% Ta and 25% Be", "family": "dipole layers between amorphous silica and largely crystalline hafnia", "design": {"dopant": "Ta", "codopant": "Be", "share": 25}, "added_cations_1e14_per_cm2": {"Be": 1.81, "Ta": 5.44}, "method": "Learned potentials made this structure. NEP89 quenched the two films, and PET-MAD relaxed them, and then, with every mass set to 25 u, melted the middle of the stack at 5000 K, held it at 3200 K for 4.5 ps, cooled it to 1400 K in 9 ps and then to 100 K, and relaxed it. r²SCAN at 500 eV (PAW, Γ point, dipole correction) then relaxed it for up to 12 steps, towards 0.12 eV/Å. Atoms tagged 0 stayed where the potentials put them, and those tagged 2 moved as one body. The undoped stacks' and crystalline oxides' values were calculated beforehand in the DFT code, with the same PAW files. A threshold shift is the vacuum step of a blank, which is the same stack with a layer of HfO₂, less this stack's.", "check_against_measurements": "This method missed its check: for six elements, differences between mean shifts were 0.32 V off, where 0.25 was allowed and predicting no change gives 0.44. That supports a large change's direction, and not its size. The other quantities are unchecked. No measured shift was compared for Be.", "limits": "There is no silicon channel, gate metal or fixed charge, and the layer was put at the interface by hand. The potentials have no explicit long-range electrostatics. PET-MAD's energies favour large dipoles more than r²SCAN's do, so it probably exaggerates differences between layers. The slab's free faces can set its gap. The melt's height is fixed by an assumed volume for each oxide, which the added thickness mostly repeats.", "note": "This is one small glass. Its step scatters from glass to glass by 0.6 to 1.2 V, depending on the layer, so only the mean of many is a prediction. A state's shares are as the DFT code divides it among the atoms, and another division would give other shares.", "zero_of_the_shifts": "The blank only adds HfO₂ to HfO₂, which should shift nothing, yet its vacuum step lies 0.26 ± 0.05 V from that of the stack with no layer, for an unknown cause. So the zero of these shifts is unsure by about that much, and those from the blank were mostly more negative than the measured ones. This layer's mean shift is negative from the blank and positive from the stack with no layer, so the calculation doesn't show which way it moves a threshold.", "threshold_shift_of_all_cells_V": {"mean": -0.051, "standard_error": 0.069, "cells": 128, "mean_from_the_stack_with_no_layer": 0.214}, "r2SCAN": {"vacuum_step_hafnia_less_silica_eV": -2.345, "slab_gap_eV": 3.195, "highest_filled_state_shares": {"O": 0.94, "Si": 0.04, "Hf": 0.0, "Be": 0.02, "Ta": 0.0}, "lowest_empty_state_shares": {"O": 0.33, "Si": 0.0, "Hf": 0.05, "Be": 0.0, "Ta": 0.61}, "threshold_shift_V": 0.928, "largest_force_left_eV_per_angstrom": 0.055, "dopants": {"Be": {"effective_coordination_number": 2.92, "oxygen_bond_angstrom": 1.518, "share_of_its_oxygens_on_Si": 0.83, "share_of_its_oxygens_on_Hf": 0.0}, "Ta": {"effective_coordination_number": 4.86, "oxygen_bond_angstrom": 1.93, "share_of_its_oxygens_on_Si": 0.46, "share_of_its_oxygens_on_Hf": 0.46}}, "Si_O_Si_bridges": 39, "oxygens_on_one_Si": 18, "O_O_bonds": 0}, "structure_from_the_learned_potentials": {"cell_angstrom": [10.5, 10.5, 29.0], "elements": "O O O O O O Si O O O O O Si Si O O Si O O Si O O Si Si O O O Si O Si Si O O O O O Si O O O Si O O Si Si Si O Si Si Si Si Si O O Si Si O O O O O Si O O Si O O O O O O O Hf O Hf Hf O Hf Hf Hf O Hf O O O O O O O Hf Hf O Hf Hf O O O O Hf O O O Hf O O O O Hf O O O O O Hf O O O Hf Hf Hf O Hf O O O Hf Hf O O O O O O O O O O Hf Hf O O O Hf O O O O O O O O O Be O O O Ta Be O Ta Ta Ta Ta O O O Ta O O", "tags": "1101110100001111010000111111010101100110101000101111100111111001100000012111212122221221212121112122112121121112211121111222212211221222212111221111111111111111111111111", "positions_angstrom": [[8.53, 2.563, 11.988], [3.646, 3.958, 11.509], [5.738, 10.232, 6.226], [5.191, 9.353, 12.663], [0.337, 4.655, 17.365], [4.449, 0.374, 10.608], [6.43, 6.566, 7.454], [1.394, 5.318, 11.304], [1.25, 0.537, 7.339], [0.655, 1.933, 5.218], [3.642, 8.702, 6.664], [6.142, 5.999, 8.976], [4.845, 3.214, 12.293], [5.234, 7.066, 9.928], [10.066, 1.337, 9.01], [8.53, 10.305, 13.987], [0.728, 7.141, 7.855], [2.289, 1.818, 9.36], [9.621, 7.134, 5.308], [8.644, 1.46, 8.193], [10.139, 5.967, 7.612], [3.02, 0.403, 5.546], [2.329, 4.488, 12.296], [9.477, 9.205, 13.358], [7.06, 6.313, 11.745], [9.912, 3.2, 14.388], [9.698, 6.614, 11.111], [3.914, 2.499, 16.369], [0.461, 9.756, 5.113], [5.241, 8.491, 14.047], [0.999, 1.764, 8.376], [4.618, 6.449, 11.247], [2.16, 6.698, 7.203], [1.011, 7.262, 9.427], [6.055, 2.882, 11.32], [4.944, 6.432, 6.74], [1.363, 0.512, 5.722], [7.762, 2.21, 9.388], [0.072, 8.703, 14.512], [7.773, 0.113, 7.967], [3.224, 0.465, 9.561], [8.379, 9.39, 5.797], [6.945, 0.412, 11.233], [7.14, 9.61, 6.854], [4.124, 10.233, 6.603], [3.674, 7.267, 7.375], [4.185, 1.978, 13.102], [10.28, 2.947, 6.203], [0.793, 6.788, 10.946], [8.547, 6.439, 12.248], [1.404, 9.573, 11.749], [7.372, 1.984, 10.965], [3.642, 1.168, 15.505], [0.056, 8.493, 7.26], [9.87, 8.713, 5.807], [5.651, 9.899, 11.178], [10.314, 9.793, 12.058], [1.534, 7.943, 11.854], [3.22, 3.734, 15.548], [8.846, 5.045, 13.055], [7.406, 3.014, 14.296], [9.252, 5.818, 6.256], [8.962, 2.128, 6.741], [5.883, 8.587, 10.246], [8.687, 3.469, 13.35], [9.746, 4.379, 5.612], [3.961, 7.389, 8.97], [6.796, 8.162, 7.517], [7.65, 5.815, 6.662], [4.055, 0.388, 8.097], [0.745, 3.134, 7.519], [2.074, 10.0, 10.308], [5.231, 6.697, 22.357], [1.749, 3.083, 12.954], [5.281, 0.429, 18.673], [8.625, 5.591, 17.811], [5.23, 2.813, 23.83], [7.009, 8.218, 19.739], [3.48, 4.109, 23.46], [1.756, 0.472, 18.441], [1.731, 2.813, 23.832], [6.982, 9.36, 23.458], [10.481, 0.33, 22.071], [6.981, 2.859, 21.875], [5.16, 6.862, 13.743], [5.233, 8.065, 23.828], [5.23, 0.005, 23.882], [10.434, 10.338, 18.766], [3.479, 2.858, 21.875], [1.701, 5.825, 18.425], [3.481, 9.359, 23.458], [6.914, 1.786, 18.257], [6.978, 4.109, 23.46], [0.008, 3.013, 19.762], [5.18, 9.532, 20.121], [3.417, 4.721, 18.273], [3.481, 0.331, 22.068], [6.865, 0.742, 15.822], [8.729, 6.695, 22.358], [10.484, 8.11, 21.871], [9.066, 9.306, 16.879], [8.765, 1.78, 20.115], [10.481, 9.357, 23.459], [1.792, 6.942, 20.186], [3.482, 5.582, 22.071], [1.884, 1.698, 20.177], [5.146, 1.736, 20.197], [1.73, 6.695, 22.355], [8.584, 4.004, 16.491], [1.222, 1.888, 15.407], [1.58, 4.3, 19.877], [8.731, 8.064, 23.829], [8.73, 0.006, 23.887], [7.077, 3.198, 19.728], [3.835, 8.689, 14.961], [0.008, 7.252, 18.248], [10.482, 2.857, 21.878], [8.517, 0.258, 18.222], [10.353, 8.506, 19.849], [3.455, 3.261, 19.765], [8.562, 9.514, 19.94], [5.232, 1.446, 22.357], [3.482, 8.108, 21.873], [1.73, 5.255, 23.883], [5.23, 5.255, 23.884], [5.266, 5.721, 18.379], [1.731, 1.445, 22.359], [8.732, 2.814, 23.832], [7.03, 6.93, 18.172], [8.952, 4.266, 19.468], [8.727, 5.255, 23.886], [6.979, 5.581, 22.07], [5.236, 4.241, 19.954], [6.984, 8.11, 21.872], [1.73, 8.063, 23.826], [6.983, 0.333, 22.07], [1.732, 0.004, 23.885], [3.507, 8.404, 19.865], [10.48, 4.109, 23.462], [9.136, 6.638, 16.113], [5.191, 6.943, 20.122], [8.736, 7.036, 20.244], [8.733, 1.446, 22.361], [10.478, 5.581, 22.072], [3.598, 2.011, 17.964], [1.729, 7.022, 16.314], [2.7, 5.474, 13.582], [6.764, 9.695, 18.221], [6.849, 4.493, 18.132], [5.295, 4.285, 13.502], [8.683, 7.818, 13.088], [4.799, 5.985, 16.308], [7.36, 10.067, 14.917], [9.083, 1.661, 16.71], [1.477, 9.546, 16.778], [3.646, 9.824, 18.009], [2.958, 8.424, 16.574], [5.676, 6.372, 12.293], [0.676, 2.206, 18.004], [10.269, 8.066, 16.251], [7.233, 2.509, 16.09], [10.388, 3.016, 16.246], [4.219, 5.26, 14.69], [6.465, 8.847, 14.948], [3.447, 7.294, 18.14], [1.836, 9.492, 19.901], [2.474, 1.601, 13.927], [2.09, 0.034, 12.951], [5.435, 3.049, 16.396]]}, "structure_after_r2SCAN": {"cell_angstrom": [10.5, 10.5, 29.0], "elements": "O O O O O O Si O O O O O Si Si O O Si O O Si O O Si Si O O O Si O Si Si O O O O O Si O O O Si O O Si Si Si O Si Si Si Si Si O O Si Si O O O O O Si O O Si O O O O O O O Hf O Hf Hf O Hf Hf Hf O Hf O O O O O O O Hf Hf O Hf Hf O O O O Hf O O O Hf O O O O Hf O O O O O Hf O O O Hf Hf Hf O Hf O O O Hf Hf O O O O O O O O O O Hf Hf O O O Hf O O O O O O O O O Be O O O Ta Be O Ta Ta Ta Ta O O O Ta O O", "tags": "1101110100001111010000111111010101100110101000101111100111111001100000012111212122221221212121112122112121121112211121111222212211221222212111221111111111111111111111111", "positions_angstrom": [[8.721, 2.534, 11.866], [3.83, 3.956, 11.383], [5.738, 10.232, 6.226], [5.404, 9.373, 12.58], [0.616, 4.662, 17.191], [4.504, 0.402, 10.586], [6.43, 6.566, 7.454], [1.547, 5.275, 11.192], [1.25, 0.537, 7.339], [0.655, 1.933, 5.218], [3.642, 8.702, 6.664], [6.142, 5.999, 8.976], [5.004, 3.212, 12.197], [5.258, 7.098, 9.893], [10.068, 1.321, 9.009], [8.699, 10.302, 13.85], [0.728, 7.141, 7.855], [2.285, 1.801, 9.379], [9.621, 7.134, 5.308], [8.644, 1.46, 8.193], [10.139, 5.967, 7.612], [3.02, 0.403, 5.546], [2.507, 4.462, 12.167], [9.61, 9.184, 13.208], [7.182, 6.324, 11.634], [10.163, 3.197, 14.191], [9.835, 6.549, 11.087], [4.131, 2.507, 16.182], [0.461, 9.756, 5.113], [5.467, 8.509, 13.943], [0.999, 1.764, 8.376], [4.692, 6.504, 11.244], [2.16, 6.698, 7.203], [1.053, 7.296, 9.407], [6.241, 2.929, 11.268], [4.944, 6.432, 6.74], [1.363, 0.512, 5.722], [7.789, 2.281, 9.319], [0.278, 8.702, 14.303], [7.773, 0.113, 7.967], [3.264, 0.47, 9.537], [8.379, 9.39, 5.797], [7.053, 0.429, 11.124], [7.14, 9.61, 6.854], [4.124, 10.233, 6.603], [3.674, 7.267, 7.375], [4.374, 1.945, 12.966], [10.28, 2.947, 6.203], [0.916, 6.747, 10.899], [8.654, 6.418, 12.178], [1.516, 9.496, 11.629], [7.506, 1.992, 10.892], [3.842, 1.174, 15.333], [0.056, 8.493, 7.26], [9.87, 8.713, 5.807], [5.745, 9.936, 11.079], [10.421, 9.729, 11.883], [1.673, 7.879, 11.816], [3.39, 3.769, 15.456], [8.92, 5.029, 12.994], [7.624, 2.961, 14.18], [9.252, 5.818, 6.256], [8.962, 2.128, 6.741], [5.927, 8.618, 10.153], [8.88, 3.441, 13.22], [9.746, 4.379, 5.612], [3.961, 7.389, 8.97], [6.796, 8.162, 7.517], [7.65, 5.815, 6.662], [4.055, 0.388, 8.097], [0.745, 3.134, 7.519], [2.171, 9.916, 10.197], [5.544, 6.714, 22.138], [1.95, 3.036, 12.799], [5.584, 0.422, 18.46], [8.918, 5.583, 17.592], [5.544, 2.83, 23.611], [7.314, 8.224, 19.525], [3.794, 4.126, 23.241], [2.043, 0.484, 18.219], [2.044, 2.83, 23.614], [7.295, 9.377, 23.239], [10.794, 0.347, 21.853], [7.294, 2.876, 21.657], [5.383, 6.876, 13.67], [5.547, 8.082, 23.609], [5.544, 0.022, 23.663], [10.72, 10.378, 18.56], [3.792, 2.875, 21.656], [1.993, 5.828, 18.25], [3.794, 9.376, 23.239], [7.21, 1.792, 18.099], [7.292, 4.126, 23.241], [0.307, 3.022, 19.542], [5.487, 9.544, 19.915], [3.714, 4.726, 18.116], [3.794, 0.348, 21.849], [7.172, 0.754, 15.794], [9.042, 6.712, 22.139], [10.798, 8.126, 21.653], [9.361, 9.292, 16.667], [9.078, 1.809, 19.929], [10.794, 9.374, 23.24], [2.101, 6.957, 19.996], [3.795, 5.599, 21.852], [2.17, 1.711, 19.97], [5.427, 1.734, 19.988], [2.044, 6.712, 22.137], [8.883, 4.011, 16.273], [1.428, 1.81, 15.219], [1.865, 4.311, 19.685], [9.045, 8.081, 23.61], [9.044, 0.023, 23.668], [7.394, 3.211, 19.53], [4.036, 8.741, 14.774], [0.328, 7.274, 18.052], [10.795, 2.874, 21.659], [8.806, 0.238, 17.964], [10.659, 8.538, 19.636], [3.759, 3.26, 19.564], [8.86, 9.528, 19.716], [5.545, 1.463, 22.138], [3.795, 8.125, 21.654], [2.044, 5.272, 23.664], [5.544, 5.272, 23.666], [5.568, 5.706, 18.182], [2.044, 1.462, 22.141], [9.046, 2.831, 23.614], [7.334, 6.895, 17.988], [9.232, 4.281, 19.259], [9.04, 5.272, 23.667], [7.293, 5.598, 21.851], [5.565, 4.243, 19.747], [7.298, 8.127, 21.654], [2.044, 8.08, 23.608], [7.297, 0.35, 21.851], [2.045, 0.021, 23.666], [3.81, 8.421, 19.656], [10.793, 4.126, 23.243], [9.444, 6.618, 15.912], [5.49, 6.952, 19.908], [9.052, 7.055, 20.033], [9.046, 1.463, 22.142], [10.792, 5.598, 21.853], [3.869, 2.01, 17.778], [2.005, 7.016, 16.091], [2.872, 5.44, 13.459], [7.052, 9.672, 18.018], [7.132, 4.438, 17.85], [5.448, 4.269, 13.416], [8.79, 7.8, 13.019], [5.021, 6.018, 16.17], [7.574, 10.085, 14.835], [9.37, 1.701, 16.541], [1.731, 9.526, 16.598], [3.945, 9.822, 17.799], [3.227, 8.425, 16.4], [5.818, 6.406, 12.204], [0.993, 2.227, 17.791], [10.576, 8.049, 16.039], [7.478, 2.562, 15.997], [10.675, 3.025, 16.044], [4.392, 5.277, 14.566], [6.643, 8.892, 14.899], [3.7, 7.291, 17.96], [2.136, 9.509, 19.68], [2.654, 1.531, 13.739], [2.231, -0.04, 12.8], [5.647, 3.054, 16.186]]}, "run_times": ["melt and quench of 2 cells with the learned potential PET-MAD, 64 runs (169 atoms): 2,091 to 5,476 s each on 4 vCPUs (AMD EPYC, Intel Xeon).", "r²SCAN relaxation, 128 runs (169 atoms): 141 to 1,250 s each on 16 vCPUs (AMD EPYC, Intel Xeon).", "HSE06 single point, 4 runs (169 atoms): 439 to 1,078 s each on 16 vCPUs (AMD EPYC, Intel Xeon)."]}